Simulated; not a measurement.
{"material": "amorphous Hf₀.₈Ca₀.₂O₁.₈ on 4H-SiC", "family": "amorphous insulators on GaN and silicon carbide", "design": {"channel": "4H-SiC", "host": "Hf", "guest": "Ca", "share": 0.2, "nitrogen": 0}, "what": "one periodic stack of partly crystallised Hf₀.₈Ca₀.₂O₁.₈ and 4H-SiC(0001), with two interfaces", "formula": "Ca7Hf28C120H24O75Si120", "method": "Quenched from the melt with the learned potential PET-MAD, and partly relaxed in r²SCAN with the channel's inner planes held. The barriers use this stack's line-up, HSE06 edges for the channel, and dielectric-dependent PBE0 edges for the vibrating glass. The channel is two mirrored halves, whose backs are capped with hydrogen and face each other across a gap.", "check_against_measurements": {"summary": "Barriers for holes were compared with 18 photoemission values from three groups, mostly of simple oxides on GaN. A change of insulator within one group's values was 0.63 eV off, against 1.03 eV for predicting no change, but among the metal oxides alone it was hardly better than predicting no change. Barriers for electrons failed the same check (1.6 eV off, no better than no change), and oxynitrides, the interface's own dipole and the other properties are unchecked.", "properties": {"barrier for holes": {"bar": "missed, with an error in a change of 0.63 eV, where 0.5 was allowed and predicting no change gives 1.03", "least_change_taken_as_resolved": "0.65 eV"}}, "failed": {"barrier for electrons": "an error in a change of 1.63 eV, against a bar of 0.50 and 1.60 for predicting no change"}}, "known_limit": "Against 12 measured cases on GaN and SiC, ten of this method's conduction edges were within about 0.8 eV, as often high as low. MgO's was about 3 eV too low, and that of an oxide of Al and Ti 1.5 eV too high. So a change in the barrier for electrons between insulators was no better than predicting none.", "caveats": ["By our own rule, a cell is partly crystallised if its cations' strongest Bragg peak is over half a perfect crystal's. Glassy ones have 0.15 to 0.4 of it, and some lie between.", "The hybrid's gaps of these glasses can miss those of real films by about 2 eV either way. Silica's is 9.9 eV against a measured 8.9 (Afanas'ev and Stesmans, 2000), and MgO's barriers on GaN are 2.3 eV for holes and 0.1 for electrons, against a measured 1.2 and 2.8 (Supardan and colleagues, 2019)."], "against_photoemission": "This very pair wasn't compared. In the check's HfO₂ on 4H-SiC, the insulator's conduction edge over the channel's valence edge is 0.23 eV above one group's measured value, and the barrier for holes is 0.57 eV above one group's measured value. This design may miss by another amount.", "quench_ps": 13.8, "partly_crystallised": true, "strongest_bragg_peak_of_the_cations": 0.546, "barriers_ev": {"electrons": 0.773, "holes": 2.326}, "r2scan_gap_at_one_k_point_ev": 2.459, "largest_force_left_ev_angstrom": 0.137, "structure_from_learned_potential": {"lattice_angstrom": [[9.228, 5.328, 0.0], [-9.228, 5.328, 0.0], [0.0, 0.0, 44.165]], "sites_fractional": [["Si", 0.9996, 0.4981, 0.6202], ["Si", 0.1638, 0.8297, 0.6219], ["Si", 0.9978, 0.9981, 0.6215], ["Si", 0.1677, 0.333, 0.6207], ["Si", 0.3319, 0.663, 0.6192], ["Si", 0.3286, 0.1645, 0.6224], ["Si", 0.5042, 0.5006, 0.6222], ["Si", 0.6617, 0.836, 0.6196], ["Si", 0.4972, 0.0012, 0.6206], ["Si", 0.6637, 0.3295, 0.6212], ["Si", 0.8313, 0.6646, 0.6223], ["Si", 0.8324, 0.1657, 0.6205], ["C", 0.1654, 0.665, 0.6064], ["C", 0.3291, 0.9987, 0.6073], ["C", 0.1641, 0.1651, 0.6069], ["C", 0.3356, 0.498, 0.6068], ["C", 0.4953, 0.8331, 0.6054], ["C", 0.4973, 0.331, 0.6074], ["C", 0.6671, 0.6682, 0.6072], ["C", 0.8325, 0.9995, 0.6065], ["C", 0.6655, 0.1653, 0.6066], ["C", 0.8318, 0.4987, 0.6072], ["C", 0.9978, 0.8307, 0.6075], ["C", 0.0004, 0.3327, 0.6062], ["Si", 0.1664, 0.6667, 0.5635], ["Si", 0.3323, 0.9998, 0.5641], ["Si", 0.1662, 0.1663, 0.5639], ["Si", 0.334, 0.4994, 0.5637], ["Si", 0.499, 0.8334, 0.5632], ["Si", 0.4992, 0.3328, 0.5642], ["Si", 0.6669, 0.6667, 0.564], ["Si", 0.8335, 1.0, 0.5636], ["Si", 0.6664, 0.1665, 0.5637], ["Si", 0.833, 0.5, 0.564], ["Si", 0.9994, 0.8327, 0.5642], ["Si", 0.0001, 0.3332, 0.5635], ["C", 0.1667, 0.5, 0.5494], ["C", 0.3333, 0.8333, 0.5494], ["C", 0.1667, 1.0, 0.5494], ["C", 0.3333, 0.3333, 0.5494], ["C", 0.5, 0.6667, 0.5494], ["C", 0.5, 0.1667, 0.5494], ["C", 0.6667, 0.5, 0.5494], ["C", 0.8333, 0.8333, 0.5494], ["C", 0.6667, 1.0, 0.5494], ["C", 0.8333, 0.3333, 0.5494], ["C", 0.0, 0.6667, 0.5494], ["C", 0.0, 0.1667, 0.5494], ["Si", 0.1667, 0.5, 0.5065], ["Si", 0.3333, 0.8333, 0.5065], ["Si", 0.1667, 1.0, 0.5065], ["Si", 0.3333, 0.3333, 0.5065], ["Si", 0.5, 0.6667, 0.5065], ["Si", 0.5, 0.1667, 0.5065], ["Si", 0.6667, 0.5, 0.5065], ["Si", 0.8333, 0.8333, 0.5065], ["Si", 0.6667, 1.0, 0.5065], ["Si", 0.8333, 0.3333, 0.5065], ["Si", 0.0, 0.6667, 0.5065], ["Si", 0.0, 0.1667, 0.5065], ["C", 0.1667, 0.6667, 0.4922], ["C", 0.3333, 0.0, 0.4922], ["C", 0.1667, 0.1667, 0.4922], ["C", 0.3333, 0.5, 0.4922], ["C", 0.5, 0.8333, 0.4922], ["C", 0.5, 0.3333, 0.4922], ["C", 0.6667, 0.6667, 0.4922], ["C", 0.8333, 0.0, 0.4922], ["C", 0.6667, 0.1667, 0.4922], ["C", 0.8333, 0.5, 0.4922], ["C", 0.0, 0.8333, 0.4922], ["C", 0.0, 0.3333, 0.4922], ["Si", 0.1667, 0.6667, 0.4495], ["Si", 0.3333, 0.0, 0.4495], ["Si", 0.1667, 0.1667, 0.4495], ["Si", 0.3333, 0.5, 0.4495], ["Si", 0.5, 0.8333, 0.4495], ["Si", 0.5, 0.3333, 0.4495], ["Si", 0.6667, 0.6667, 0.4495], ["Si", 0.8333, 0.0, 0.4495], ["Si", 0.6667, 0.1667, 0.4495], ["Si", 0.8333, 0.5, 0.4495], ["Si", 0.0, 0.8333, 0.4495], ["Si", 0.0, 0.3333, 0.4495], ["C", 1.0, 0.5, 0.4353], ["C", 0.1667, 0.8333, 0.4353], ["C", 0.0, 0.0, 0.4353], ["C", 0.1667, 0.3333, 0.4353], ["C", 0.3333, 0.6667, 0.4353], ["C", 0.3333, 0.1667, 0.4353], ["C", 0.5, 0.5, 0.4353], ["C", 0.6667, 0.8333, 0.4353], ["C", 0.5, 1.0, 0.4353], ["C", 0.6667, 0.3333, 0.4353], ["C", 0.8333, 0.6667, 0.4353], ["C", 0.8333, 0.1667, 0.4353], ["Si", 1.0, 0.5, 0.3925], ["Si", 0.1667, 0.8333, 0.3925], ["Si", 0.0, 0.0, 0.3925], ["Si", 0.1667, 0.3333, 0.3925], ["Si", 0.3333, 0.6667, 0.3925], ["Si", 0.3333, 0.1667, 0.3925], ["Si", 0.5, 0.5, 0.3925], ["Si", 0.6667, 0.8333, 0.3925], ["Si", 0.5, 1.0, 0.3925], ["Si", 0.6667, 0.3333, 0.3925], ["Si", 0.8333, 0.6667, 0.3925], ["Si", 0.8333, 0.1667, 0.3925], ["C", 0.1667, 0.6667, 0.3782], ["C", 0.3333, 0.0, 0.3782], ["C", 0.1667, 0.1667, 0.3782], ["C", 0.3333, 0.5, 0.3782], ["C", 0.5, 0.8333, 0.3782], ["C", 0.5, 0.3333, 0.3782], ["C", 0.6667, 0.6667, 0.3782], ["C", 0.8333, 0.0, 0.3782], ["C", 0.6667, 0.1667, 0.3782], ["C", 0.8333, 0.5, 0.3782], ["C", 0.0, 0.8333, 0.3782], ["C", 0.0, 0.3333, 0.3782], ["H", 0.1667, 0.6667, 0.354], ["H", 0.3333, 0.0, 0.354], ["H", 0.1667, 0.1667, 0.354], ["H", 0.3333, 0.5, 0.354], ["H", 0.5, 0.8333, 0.354], ["H", 0.5, 0.3333, 0.354], ["H", 0.6667, 0.6667, 0.354], ["H", 0.8333, 0.0, 0.354], ["H", 0.6667, 0.1667, 0.354], ["H", 0.8333, 0.5, 0.354], ["H", 0.0, 0.8333, 0.354], ["H", 0.0, 0.3333, 0.354], ["Si", 0.0008, 0.5069, 0.9992], ["Si", 0.1658, 0.8388, 0.9999], ["Si", 0.0016, 0.006, 0.0012], ["Si", 0.1618, 0.3367, 0.0003], ["Si", 0.3303, 0.6717, 0.9986], ["Si", 0.3346, 0.1706, 0.0003], ["Si", 0.5018, 0.5055, 0.0008], ["Si", 0.6646, 0.8364, 0.0001], ["Si", 0.4998, 0.0048, 0.9989], ["Si", 0.6637, 0.3355, 0.0007], ["Si", 0.8318, 0.6717, 0.0011], ["Si", 0.832, 0.1723, 0.0004], ["C", 0.1662, 0.6722, 0.0141], ["C", 0.3334, 0.0031, 0.014], ["C", 0.1676, 0.1716, 0.0142], ["C", 0.332, 0.5042, 0.0131], ["C", 0.4984, 0.8371, 0.0132], ["C", 0.499, 0.3369, 0.0147], ["C", 0.6665, 0.6718, 0.0152], ["C", 0.8329, 0.0038, 0.014], ["C", 0.6646, 0.1694, 0.0142], ["C", 0.832, 0.5033, 0.0136], ["C", 0.9996, 0.8377, 0.0144], ["C", 0.998, 0.3388, 0.0146], ["Si", 0.1668, 0.6677, 0.0567], ["Si", 0.3335, 0.0002, 0.0569], ["Si", 0.167, 0.1677, 0.0571], ["Si", 0.333, 0.501, 0.0565], ["Si", 0.4994, 0.8339, 0.0565], ["Si", 0.4997, 0.3338, 0.0572], ["Si", 0.6666, 0.6676, 0.0574], ["Si", 0.8332, 0.0005, 0.057], ["Si", 0.6661, 0.1669, 0.057], ["Si", 0.8332, 0.5004, 0.0568], ["Si", 0.0001, 0.834, 0.0572], ["Si", 0.9997, 0.3346, 0.057], ["C", 0.1667, 0.5, 0.0711], ["C", 0.3333, 0.8333, 0.0711], ["C", 0.1667, 1.0, 0.0711], ["C", 0.3333, 0.3333, 0.0711], ["C", 0.5, 0.6667, 0.0711], ["C", 0.5, 0.1667, 0.0711], ["C", 0.6667, 0.5, 0.0711], ["C", 0.8333, 0.8333, 0.0711], ["C", 0.6667, 1.0, 0.0711], ["C", 0.8333, 0.3333, 0.0711], ["C", 0.0, 0.6667, 0.0711], ["C", 0.0, 0.1667, 0.0711], ["Si", 0.1667, 0.5, 0.114], ["Si", 0.3333, 0.8333, 0.114], ["Si", 0.1667, 1.0, 0.114], ["Si", 0.3333, 0.3333, 0.114], ["Si", 0.5, 0.6667, 0.114], ["Si", 0.5, 0.1667, 0.114], ["Si", 0.6667, 0.5, 0.114], ["Si", 0.8333, 0.8333, 0.114], ["Si", 0.6667, 1.0, 0.114], ["Si", 0.8333, 0.3333, 0.114], ["Si", 0.0, 0.6667, 0.114], ["Si", 0.0, 0.1667, 0.114], ["C", 0.1667, 0.6667, 0.1283], ["C", 0.3333, 0.0, 0.1283], ["C", 0.1667, 0.1667, 0.1283], ["C", 0.3333, 0.5, 0.1283], ["C", 0.5, 0.8333, 0.1283], ["C", 0.5, 0.3333, 0.1283], ["C", 0.6667, 0.6667, 0.1283], ["C", 0.8333, 0.0, 0.1283], ["C", 0.6667, 0.1667, 0.1283], ["C", 0.8333, 0.5, 0.1283], ["C", 0.0, 0.8333, 0.1283], ["C", 0.0, 0.3333, 0.1283], ["Si", 0.1667, 0.6667, 0.171], ["Si", 0.3333, 0.0, 0.171], ["Si", 0.1667, 0.1667, 0.171], ["Si", 0.3333, 0.5, 0.171], ["Si", 0.5, 0.8333, 0.171], ["Si", 0.5, 0.3333, 0.171], ["Si", 0.6667, 0.6667, 0.171], ["Si", 0.8333, 0.0, 0.171], ["Si", 0.6667, 0.1667, 0.171], ["Si", 0.8333, 0.5, 0.171], ["Si", 0.0, 0.8333, 0.171], ["Si", 0.0, 0.3333, 0.171], ["C", 1.0, 0.5, 0.1852], ["C", 0.1667, 0.8333, 0.1852], ["C", 0.0, 0.0, 0.1852], ["C", 0.1667, 0.3333, 0.1852], ["C", 0.3333, 0.6667, 0.1852], ["C", 0.3333, 0.1667, 0.1852], ["C", 0.5, 0.5, 0.1852], ["C", 0.6667, 0.8333, 0.1852], ["C", 0.5, 1.0, 0.1852], ["C", 0.6667, 0.3333, 0.1852], ["C", 0.8333, 0.6667, 0.1852], ["C", 0.8333, 0.1667, 0.1852], ["Si", 1.0, 0.5, 0.228], ["Si", 0.1667, 0.8333, 0.228], ["Si", 0.0, 0.0, 0.228], ["Si", 0.1667, 0.3333, 0.228], ["Si", 0.3333, 0.6667, 0.228], ["Si", 0.3333, 0.1667, 0.228], ["Si", 0.5, 0.5, 0.228], ["Si", 0.6667, 0.8333, 0.228], ["Si", 0.5, 1.0, 0.228], ["Si", 0.6667, 0.3333, 0.228], ["Si", 0.8333, 0.6667, 0.228], ["Si", 0.8333, 0.1667, 0.228], ["C", 0.1667, 0.6667, 0.2423], ["C", 0.3333, 0.0, 0.2423], ["C", 0.1667, 0.1667, 0.2423], ["C", 0.3333, 0.5, 0.2423], ["C", 0.5, 0.8333, 0.2423], ["C", 0.5, 0.3333, 0.2423], ["C", 0.6667, 0.6667, 0.2423], ["C", 0.8333, 0.0, 0.2423], ["C", 0.6667, 0.1667, 0.2423], ["C", 0.8333, 0.5, 0.2423], ["C", 0.0, 0.8333, 0.2423], ["C", 0.0, 0.3333, 0.2423], ["H", 0.1667, 0.6667, 0.2666], ["H", 0.3333, 0.0, 0.2666], ["H", 0.1667, 0.1667, 0.2666], ["H", 0.3333, 0.5, 0.2666], ["H", 0.5, 0.8333, 0.2666], ["H", 0.5, 0.3333, 0.2666], ["H", 0.6667, 0.6667, 0.2666], ["H", 0.8333, 0.0, 0.2666], ["H", 0.6667, 0.1667, 0.2666], ["H", 0.8333, 0.5, 0.2666], ["H", 0.0, 0.8333, 0.2666], ["H", 0.0, 0.3333, 0.2666], ["O", 0.2895, 0.7807, 0.71], ["Hf", 0.595, 0.7179, 0.7515], ["O", 0.5018, 0.754, 0.8706], ["O", 0.6526, 0.3337, 0.9632], ["O", 0.7684, 0.3196, 0.8425], ["O", 0.6463, 0.8478, 0.6561], ["Hf", 0.4639, 0.2385, 0.7504], ["O", 0.1526, 0.1876, 0.9141], ["O", 0.7039, 0.3636, 0.9071], ["O", 0.2532, 0.6244, 0.9052], ["Ca", 0.6861, 0.4377, 0.8089], ["O", 0.009, 0.496, 0.658], ["O", 0.5222, 0.505, 0.6595], ["Hf", 0.0607, 0.6899, 0.8183], ["O", 0.836, 0.0161, 0.9121], ["O", 0.0075, 0.0091, 0.9632], ["O", 0.0134, 0.8163, 0.7895], ["O", 0.9696, 0.3344, 0.9012], ["O", 0.2847, 0.415, 0.8751], ["Hf", 0.252, 0.6517, 0.748], ["Hf", 0.9994, 0.3153, 0.6839], ["O", 0.2795, 0.0932, 0.7299], ["Hf", 0.978, 0.2074, 0.9318], ["Hf", 0.4172, 0.3384, 0.8718], ["Hf", 0.6734, 0.4729, 0.6876], ["O", 0.6035, 0.8824, 0.8174], ["O", 0.5525, 0.7456, 0.7085], ["Hf", 0.8352, 0.8594, 0.936], ["O", 0.0105, 0.8978, 0.9093], ["O", 0.1609, 0.8466, 0.9623], ["O", 0.8296, 0.9104, 0.7475], ["O", 0.396, 0.1473, 0.9015], ["O", 0.997, 0.9921, 0.6587], ["Hf", 0.5651, 0.1678, 0.9273], ["O", 0.112, 0.1811, 0.7741], ["O", 0.2559, 0.8847, 0.9081], ["O", 0.025, 0.8476, 0.7089], ["O", 0.3228, 0.6763, 0.9615], ["Ca", 0.3184, 0.464, 0.9302], ["O", 0.3744, 0.5774, 0.8189], ["O", 0.5054, 0.0151, 0.9613], ["O", 0.1705, 0.3395, 0.6583], ["O", 0.3353, 0.1621, 0.9633], ["O", 0.2281, 0.7412, 0.7868], ["Hf", 0.0691, 0.6577, 0.6921], ["Ca", 0.2055, 0.057, 0.7961], ["O", 0.8775, 0.2457, 0.7225], ["Hf", 0.1339, 0.6794, 0.9313], ["O", 0.7379, 0.6865, 0.9084], ["Hf", 0.9427, 0.1286, 0.7488], ["Hf", 0.1643, 0.058, 0.6919], ["O", 0.0945, 0.8678, 0.8497], ["O", 0.659, 0.6558, 0.7901], ["O", 0.6663, 0.8355, 0.9627], ["O", 0.4943, 0.999, 0.6577], ["Hf", 0.5951, 0.6882, 0.8303], ["O", 0.8232, 0.6773, 0.9637], ["Hf", 0.6694, 0.5061, 0.9347], ["Ca", 0.0686, 0.1714, 0.8633], ["O", 0.143, 0.3299, 0.9635], ["Hf", 0.4618, 0.8282, 0.6809], ["O", 0.0682, 0.1735, 0.7086], ["Hf", 0.8904, 0.4116, 0.7492], ["Ca", 0.4915, 0.8273, 0.926], ["O", 0.8525, 0.2106, 0.7787], ["Hf", 0.6594, 0.9844, 0.859], ["Hf", 0.2006, 0.0363, 0.9302], ["O", 0.8438, 0.176, 0.6574], ["O", 0.2751, 0.7845, 0.841], ["O", 0.6003, 0.0431, 0.9007], ["O", 0.3786, 0.5448, 0.7509], ["O", 0.1111, 0.4482, 0.7685], ["O", 0.1231, 0.3231, 0.8238], ["O", 0.7789, 0.8321, 0.8541], ["O", 0.0634, 0.5173, 0.8479], ["O", 0.3101, 0.1554, 0.6595], ["Hf", 0.9304, 0.3148, 0.8172], ["O", 0.4755, 0.8146, 0.763], ["O", 0.1548, 0.8149, 0.6591], ["Hf", 0.3091, 0.9731, 0.8653], ["O", 0.1334, 0.507, 0.709], ["O", 0.399, 0.3163, 0.7838], ["O", 0.8688, 0.6012, 0.8463], ["O", 0.9657, 0.6248, 0.9033], ["Hf", 0.9272, 0.7627, 0.7476], ["Hf", 0.2822, 0.5971, 0.8595], ["O", 0.8322, 0.1775, 0.9637], ["O", 0.5005, 0.3731, 0.715], ["O", 0.8235, 0.655, 0.6603], ["O", 0.0355, 0.6458, 0.7424], ["O", 0.0114, 0.5265, 0.9625], ["O", 0.5, 0.0274, 0.8442], ["O", 0.5644, 0.4895, 0.8462], ["O", 0.3355, 0.6574, 0.657], ["O", 0.4204, 0.0633, 0.783], ["O", 0.6822, 0.3425, 0.7596], ["Ca", 0.7992, 0.8329, 0.6871], ["O", 0.9202, 0.4965, 0.795], ["Hf", 0.2571, 0.3966, 0.7873], ["Hf", 0.4308, 0.8992, 0.8007], ["Hf", 0.901, 0.7616, 0.8735], ["O", 0.5173, 0.5123, 0.9641], ["O", 0.2868, 0.1459, 0.8488], ["O", 0.8543, 0.4845, 0.7065], ["O", 0.8556, 0.1345, 0.8459], ["Ca", 0.356, 0.4714, 0.6943], ["Hf", 0.8803, 0.4351, 0.8778], ["O", 0.6594, 0.3305, 0.6581], ["O", 0.4885, 0.4223, 0.912], ["O", 0.7311, 0.6473, 0.7283]]}, "structure_after_r2scan": {"lattice_angstrom": [[9.228, 5.328, 0.0], [-9.228, 5.328, 0.0], [0.0, 0.0, 44.165]], "sites_fractional": [["Si", 0.0022, 0.5022, 0.6187], ["Si", 0.1675, 0.8323, 0.6219], ["Si", 0.0011, 0.9971, 0.6216], ["Si", 0.1644, 0.3317, 0.6207], ["Si", 0.3344, 0.664, 0.6196], ["Si", 0.3319, 0.167, 0.6217], ["Si", 0.5049, 0.4984, 0.623], ["Si", 0.6643, 0.8331, 0.6192], ["Si", 0.4997, 0.9997, 0.6206], ["Si", 0.6663, 0.3291, 0.62], ["Si", 0.8322, 0.6632, 0.6218], ["Si", 0.832, 0.1642, 0.6198], ["C", 0.1691, 0.668, 0.6062], ["C", 0.3324, 0.0001, 0.6075], ["C", 0.1655, 0.1657, 0.6069], ["C", 0.3356, 0.497, 0.6076], ["C", 0.4982, 0.8326, 0.6054], ["C", 0.4997, 0.3315, 0.607], ["C", 0.6673, 0.6656, 0.6071], ["C", 0.8349, 0.9986, 0.6066], ["C", 0.6658, 0.1638, 0.606], ["C", 0.8332, 0.4988, 0.6064], ["C", 0.9999, 0.8298, 0.6074], ["C", 0.9997, 0.3335, 0.6059], ["Si", 0.1673, 0.6675, 0.5634], ["Si", 0.3329, 1.0, 0.5641], ["Si", 0.1663, 0.1664, 0.564], ["Si", 0.3343, 0.4992, 0.5641], ["Si", 0.4995, 0.8333, 0.5632], ["Si", 0.4995, 0.333, 0.564], ["Si", 0.6666, 0.666, 0.564], ["Si", 0.834, 0.9998, 0.5637], ["Si", 0.6662, 0.1659, 0.5634], ["Si", 0.8332, 0.5, 0.5636], ["Si", 0.9998, 0.8324, 0.5641], ["Si", 0.9999, 0.3332, 0.5633], ["C", 0.1667, 0.5, 0.5494], ["C", 0.3333, 0.8333, 0.5494], ["C", 0.1667, 1.0, 0.5494], ["C", 0.3333, 0.3333, 0.5494], ["C", 0.5, 0.6667, 0.5494], ["C", 0.5, 0.1667, 0.5494], ["C", 0.6667, 0.5, 0.5494], ["C", 0.8333, 0.8333, 0.5494], ["C", 0.6667, 1.0, 0.5494], ["C", 0.8333, 0.3333, 0.5494], ["C", 0.0, 0.6667, 0.5494], ["C", 0.0, 0.1667, 0.5494], ["Si", 0.1667, 0.5, 0.5065], ["Si", 0.3333, 0.8333, 0.5065], ["Si", 0.1667, 1.0, 0.5065], ["Si", 0.3333, 0.3333, 0.5065], ["Si", 0.5, 0.6667, 0.5065], ["Si", 0.5, 0.1667, 0.5065], ["Si", 0.6667, 0.5, 0.5065], ["Si", 0.8333, 0.8333, 0.5065], ["Si", 0.6667, 1.0, 0.5065], ["Si", 0.8333, 0.3333, 0.5065], ["Si", 0.0, 0.6667, 0.5065], ["Si", 0.0, 0.1667, 0.5065], ["C", 0.1667, 0.6667, 0.4922], ["C", 0.3333, 0.0, 0.4922], ["C", 0.1667, 0.1667, 0.4922], ["C", 0.3333, 0.5, 0.4922], ["C", 0.5, 0.8333, 0.4922], ["C", 0.5, 0.3333, 0.4922], ["C", 0.6667, 0.6667, 0.4922], ["C", 0.8333, 0.0, 0.4922], ["C", 0.6667, 0.1667, 0.4922], ["C", 0.8333, 0.5, 0.4922], ["C", 0.0, 0.8333, 0.4922], ["C", 0.0, 0.3333, 0.4922], ["Si", 0.1667, 0.6667, 0.4495], ["Si", 0.3333, 0.0, 0.4495], ["Si", 0.1667, 0.1667, 0.4495], ["Si", 0.3333, 0.5, 0.4495], ["Si", 0.5, 0.8333, 0.4495], ["Si", 0.5, 0.3333, 0.4495], ["Si", 0.6667, 0.6667, 0.4495], ["Si", 0.8333, 0.0, 0.4495], ["Si", 0.6667, 0.1667, 0.4495], ["Si", 0.8333, 0.5, 0.4495], ["Si", 0.0, 0.8333, 0.4495], ["Si", 0.0, 0.3333, 0.4495], ["C", 1.0, 0.5, 0.4353], ["C", 0.1667, 0.8333, 0.4353], ["C", 0.0, 0.0, 0.4353], ["C", 0.1667, 0.3333, 0.4353], ["C", 0.3333, 0.6667, 0.4353], ["C", 0.3333, 0.1667, 0.4353], ["C", 0.5, 0.5, 0.4353], ["C", 0.6667, 0.8333, 0.4353], ["C", 0.5, 1.0, 0.4353], ["C", 0.6667, 0.3333, 0.4353], ["C", 0.8333, 0.6667, 0.4353], ["C", 0.8333, 0.1667, 0.4353], ["Si", 1.0, 0.5, 0.3925], ["Si", 0.1667, 0.8333, 0.3925], ["Si", 0.0, 0.0, 0.3925], ["Si", 0.1667, 0.3333, 0.3925], ["Si", 0.3333, 0.6667, 0.3925], ["Si", 0.3333, 0.1667, 0.3925], ["Si", 0.5, 0.5, 0.3925], ["Si", 0.6667, 0.8333, 0.3925], ["Si", 0.5, 1.0, 0.3925], ["Si", 0.6667, 0.3333, 0.3925], ["Si", 0.8333, 0.6667, 0.3925], ["Si", 0.8333, 0.1667, 0.3925], ["C", 0.1667, 0.6667, 0.3782], ["C", 0.3333, 0.0, 0.3782], ["C", 0.1667, 0.1667, 0.3782], ["C", 0.3333, 0.5, 0.3782], ["C", 0.5, 0.8333, 0.3782], ["C", 0.5, 0.3333, 0.3782], ["C", 0.6667, 0.6667, 0.3782], ["C", 0.8333, 0.0, 0.3782], ["C", 0.6667, 0.1667, 0.3782], ["C", 0.8333, 0.5, 0.3782], ["C", 0.0, 0.8333, 0.3782], ["C", 0.0, 0.3333, 0.3782], ["H", 0.1667, 0.6667, 0.354], ["H", 0.3333, 0.0, 0.354], ["H", 0.1667, 0.1667, 0.354], ["H", 0.3333, 0.5, 0.354], ["H", 0.5, 0.8333, 0.354], ["H", 0.5, 0.3333, 0.354], ["H", 0.6667, 0.6667, 0.354], ["H", 0.8333, 0.0, 0.354], ["H", 0.6667, 0.1667, 0.354], ["H", 0.8333, 0.5, 0.354], ["H", 0.0, 0.8333, 0.354], ["H", 0.0, 0.3333, 0.354], ["Si", 0.001, 0.5034, 0.999], ["Si", 0.1667, 0.8355, 0.9998], ["Si", 0.0012, 0.0028, 0.0009], ["Si", 0.1623, 0.3329, 1.0], ["Si", 0.3311, 0.6683, 0.9988], ["Si", 0.3335, 0.1676, 0.0007], ["Si", 0.5034, 0.502, 0.0], ["Si", 0.6672, 0.8332, 0.9992], ["Si", 0.5, 0.0013, 0.9988], ["Si", 0.6643, 0.3315, 0.0009], ["Si", 0.8326, 0.6675, 0.0012], ["Si", 0.8315, 0.1688, 0.9992], ["C", 0.1666, 0.6691, 0.014], ["C", 0.3338, 0.0003, 0.0139], ["C", 0.1668, 0.1684, 0.0144], ["C", 0.3331, 0.5009, 0.0126], ["C", 0.5003, 0.8342, 0.0127], ["C", 0.4996, 0.3341, 0.0146], ["C", 0.6671, 0.6687, 0.0148], ["C", 0.833, 0.0017, 0.0135], ["C", 0.6653, 0.1661, 0.014], ["C", 0.8325, 0.4999, 0.0137], ["C", 0.0003, 0.8349, 0.0141], ["C", 0.9977, 0.3351, 0.0139], ["Si", 0.1667, 0.6671, 0.0567], ["Si", 0.3336, 0.9996, 0.0568], ["Si", 0.1666, 0.167, 0.0571], ["Si", 0.3332, 0.5002, 0.0564], ["Si", 0.5, 0.8334, 0.0563], ["Si", 0.4998, 0.3334, 0.0571], ["Si", 0.6666, 0.6671, 0.0572], ["Si", 0.8331, 0.0002, 0.0567], ["Si", 0.6663, 0.1663, 0.0569], ["Si", 0.8333, 0.4997, 0.0568], ["Si", 0.0001, 0.8336, 0.0571], ["Si", 0.9993, 0.3337, 0.0567], ["C", 0.1667, 0.5, 0.0711], ["C", 0.3333, 0.8333, 0.0711], ["C", 0.1667, 1.0, 0.0711], ["C", 0.3333, 0.3333, 0.0711], ["C", 0.5, 0.6667, 0.0711], ["C", 0.5, 0.1667, 0.0711], ["C", 0.6667, 0.5, 0.0711], ["C", 0.8333, 0.8333, 0.0711], ["C", 0.6667, 1.0, 0.0711], ["C", 0.8333, 0.3333, 0.0711], ["C", 0.0, 0.6667, 0.0711], ["C", 0.0, 0.1667, 0.0711], ["Si", 0.1667, 0.5, 0.114], ["Si", 0.3333, 0.8333, 0.114], ["Si", 0.1667, 1.0, 0.114], ["Si", 0.3333, 0.3333, 0.114], ["Si", 0.5, 0.6667, 0.114], ["Si", 0.5, 0.1667, 0.114], ["Si", 0.6667, 0.5, 0.114], ["Si", 0.8333, 0.8333, 0.114], ["Si", 0.6667, 1.0, 0.114], ["Si", 0.8333, 0.3333, 0.114], ["Si", 0.0, 0.6667, 0.114], ["Si", 0.0, 0.1667, 0.114], ["C", 0.1667, 0.6667, 0.1283], ["C", 0.3333, 0.0, 0.1283], ["C", 0.1667, 0.1667, 0.1283], ["C", 0.3333, 0.5, 0.1283], ["C", 0.5, 0.8333, 0.1283], ["C", 0.5, 0.3333, 0.1283], ["C", 0.6667, 0.6667, 0.1283], ["C", 0.8333, 0.0, 0.1283], ["C", 0.6667, 0.1667, 0.1283], ["C", 0.8333, 0.5, 0.1283], ["C", 0.0, 0.8333, 0.1283], ["C", 0.0, 0.3333, 0.1283], ["Si", 0.1667, 0.6667, 0.171], ["Si", 0.3333, 0.0, 0.171], ["Si", 0.1667, 0.1667, 0.171], ["Si", 0.3333, 0.5, 0.171], ["Si", 0.5, 0.8333, 0.171], ["Si", 0.5, 0.3333, 0.171], ["Si", 0.6667, 0.6667, 0.171], ["Si", 0.8333, 0.0, 0.171], ["Si", 0.6667, 0.1667, 0.171], ["Si", 0.8333, 0.5, 0.171], ["Si", 0.0, 0.8333, 0.171], ["Si", 0.0, 0.3333, 0.171], ["C", 1.0, 0.5, 0.1852], ["C", 0.1667, 0.8333, 0.1852], ["C", 0.0, 0.0, 0.1852], ["C", 0.1667, 0.3333, 0.1852], ["C", 0.3333, 0.6667, 0.1852], ["C", 0.3333, 0.1667, 0.1852], ["C", 0.5, 0.5, 0.1852], ["C", 0.6667, 0.8333, 0.1852], ["C", 0.5, 1.0, 0.1852], ["C", 0.6667, 0.3333, 0.1852], ["C", 0.8333, 0.6667, 0.1852], ["C", 0.8333, 0.1667, 0.1852], ["Si", 1.0, 0.5, 0.228], ["Si", 0.1667, 0.8333, 0.228], ["Si", 0.0, 0.0, 0.228], ["Si", 0.1667, 0.3333, 0.228], ["Si", 0.3333, 0.6667, 0.228], ["Si", 0.3333, 0.1667, 0.228], ["Si", 0.5, 0.5, 0.228], ["Si", 0.6667, 0.8333, 0.228], ["Si", 0.5, 1.0, 0.228], ["Si", 0.6667, 0.3333, 0.228], ["Si", 0.8333, 0.6667, 0.228], ["Si", 0.8333, 0.1667, 0.228], ["C", 0.1667, 0.6667, 0.2423], ["C", 0.3333, 0.0, 0.2423], ["C", 0.1667, 0.1667, 0.2423], ["C", 0.3333, 0.5, 0.2423], ["C", 0.5, 0.8333, 0.2423], ["C", 0.5, 0.3333, 0.2423], ["C", 0.6667, 0.6667, 0.2423], ["C", 0.8333, 0.0, 0.2423], ["C", 0.6667, 0.1667, 0.2423], ["C", 0.8333, 0.5, 0.2423], ["C", 0.0, 0.8333, 0.2423], ["C", 0.0, 0.3333, 0.2423], ["H", 0.1667, 0.6667, 0.2666], ["H", 0.3333, 0.0, 0.2666], ["H", 0.1667, 0.1667, 0.2666], ["H", 0.3333, 0.5, 0.2666], ["H", 0.5, 0.8333, 0.2666], ["H", 0.5, 0.3333, 0.2666], ["H", 0.6667, 0.6667, 0.2666], ["H", 0.8333, 0.0, 0.2666], ["H", 0.6667, 0.1667, 0.2666], ["H", 0.8333, 0.5, 0.2666], ["H", 0.0, 0.8333, 0.2666], ["H", 0.0, 0.3333, 0.2666], ["O", 0.3039, 0.771, 0.7109], ["Hf", 0.5986, 0.6917, 0.7492], ["O", 0.5231, 0.7389, 0.8711], ["O", 0.6576, 0.3258, 0.9633], ["O", 0.7898, 0.2993, 0.8428], ["O", 0.6509, 0.8356, 0.6559], ["Hf", 0.4813, 0.2136, 0.7499], ["O", 0.1655, 0.175, 0.9148], ["O", 0.725, 0.3568, 0.9069], ["O", 0.2687, 0.607, 0.9052], ["Ca", 0.7017, 0.4057, 0.8092], ["O", 0.0158, 0.5123, 0.6564], ["O", 0.52, 0.4936, 0.6604], ["Hf", 0.077, 0.6681, 0.8183], ["O", 0.8474, 0.9989, 0.9094], ["O", 0.0036, 0.004, 0.9628], ["O", 0.0282, 0.7935, 0.7902], ["O", 0.9853, 0.3123, 0.9002], ["O", 0.3028, 0.3974, 0.8735], ["Hf", 0.2646, 0.6337, 0.7477], ["Hf", 0.9833, 0.3309, 0.6815], ["O", 0.3196, 0.0664, 0.7245], ["Hf", 0.9839, 0.1864, 0.9324], ["Hf", 0.4383, 0.3248, 0.8711], ["Hf", 0.6862, 0.467, 0.6875], ["O", 0.6221, 0.8647, 0.8179], ["O", 0.6017, 0.7936, 0.7118], ["Hf", 0.8457, 0.8447, 0.9351], ["O", 0.0285, 0.8875, 0.9096], ["O", 0.1661, 0.8406, 0.9619], ["O", 0.8704, 0.9023, 0.7464], ["O", 0.4185, 0.1348, 0.903], ["O", 0.007, 0.9867, 0.6585], ["Hf", 0.595, 0.1594, 0.9274], ["O", 0.1466, 0.167, 0.7728], ["O", 0.2759, 0.869, 0.9086], ["O", 0.0342, 0.8195, 0.7099], ["O", 0.3235, 0.6723, 0.9616], ["Ca", 0.3232, 0.4358, 0.9293], ["O", 0.3968, 0.5629, 0.8182], ["O", 0.5063, 0.0083, 0.9611], ["O", 0.152, 0.3344, 0.658], ["O", 0.3315, 0.1604, 0.9639], ["O", 0.2397, 0.7189, 0.7869], ["Hf", 0.0911, 0.6609, 0.6934], ["Ca", 0.2174, 0.0355, 0.7994], ["O", 0.9047, 0.2295, 0.7213], ["Hf", 0.1519, 0.669, 0.9322], ["O", 0.758, 0.6713, 0.9074], ["Hf", 0.9812, 0.1179, 0.7466], ["Hf", 0.1835, 0.0245, 0.6899], ["O", 0.1176, 0.8518, 0.8495], ["O", 0.6903, 0.6525, 0.7875], ["O", 0.6759, 0.8301, 0.9615], ["O", 0.499, 0.9921, 0.6578], ["Hf", 0.6219, 0.6742, 0.8281], ["O", 0.8276, 0.6693, 0.9637], ["Hf", 0.6784, 0.4942, 0.9352], ["Ca", 0.085, 0.1573, 0.8651], ["O", 0.1442, 0.3221, 0.9631], ["Hf", 0.481, 0.8283, 0.6812], ["O", 0.1112, 0.1492, 0.71], ["Hf", 0.9084, 0.3889, 0.7494], ["Ca", 0.4988, 0.8127, 0.9265], ["O", 0.8834, 0.1976, 0.7776], ["Hf", 0.6806, 0.9645, 0.86], ["Hf", 0.2212, 0.0267, 0.9304], ["O", 0.8376, 0.1723, 0.6566], ["O", 0.2946, 0.7666, 0.8411], ["O", 0.6168, 0.0275, 0.9007], ["O", 0.394, 0.5233, 0.7462], ["O", 0.1361, 0.4304, 0.7678], ["O", 0.1434, 0.2951, 0.8224], ["O", 0.8016, 0.8113, 0.8526], ["O", 0.0855, 0.4957, 0.847], ["O", 0.3183, 0.1649, 0.659], ["Hf", 0.9526, 0.2928, 0.8171], ["O", 0.4821, 0.7848, 0.7646], ["O", 0.1671, 0.8294, 0.66], ["Hf", 0.3325, 0.9576, 0.8663], ["O", 0.1439, 0.4979, 0.7087], ["O", 0.4268, 0.305, 0.7827], ["O", 0.8868, 0.5814, 0.8465], ["O", 0.9918, 0.6138, 0.9017], ["Hf", 0.93, 0.7428, 0.7495], ["Hf", 0.3069, 0.585, 0.8601], ["O", 0.8286, 0.1697, 0.9618], ["O", 0.5181, 0.3529, 0.7152], ["O", 0.8228, 0.65, 0.6596], ["O", 0.0404, 0.6231, 0.7423], ["O", 0.0118, 0.5203, 0.9622], ["O", 0.5199, 0.0082, 0.8448], ["O", 0.5815, 0.4702, 0.8441], ["O", 0.3393, 0.6654, 0.657], ["O", 0.4294, 0.0381, 0.7841], ["O", 0.6991, 0.3152, 0.759], ["Ca", 0.8149, 0.8345, 0.6876], ["O", 0.9379, 0.474, 0.7949], ["Hf", 0.2809, 0.3798, 0.7871], ["Hf", 0.4441, 0.8754, 0.8018], ["Hf", 0.9256, 0.7462, 0.8738], ["O", 0.522, 0.5059, 0.9632], ["O", 0.3101, 0.1291, 0.8497], ["O", 0.8673, 0.4512, 0.7042], ["O", 0.8749, 0.1111, 0.8445], ["Ca", 0.3304, 0.388, 0.6942], ["Hf", 0.9012, 0.4208, 0.8776], ["O", 0.6687, 0.329, 0.6567], ["O", 0.5038, 0.4109, 0.911], ["O", 0.7396, 0.631, 0.7253]]}, "definitions": "The barrier for holes is the channel's valence edge less the insulator's, and that for electrons is the insulator's conduction edge less the channel's. By our own rule, the glass's valence edge passes over one filled level for every 20 anions, which in oxides usually puts it 0.2 to 0.7 eV under the highest, and with nitrogen can put it further. Its conduction edge passes over up to as many empty levels that are spread over fewer than ten atoms.", "run_times": ["r²SCAN and HSE06 on the channel's crystal (8 atoms): 8 s on 16 vCPUs (Intel Xeon).", "melt, quench and vibrations of the glass with PET-MAD, 6 runs (98 atoms): 2,226 to 2,984 s each on 4 vCPUs (AMD EPYC).", "r²SCAN relaxation of the glass in the DFT code, 6 runs (98 atoms): 132 to 1,008 s each on 16 vCPUs (AMD EPYC, Intel Xeon).", "levels of the glass in the DFT code, once with HSE06 and twice with dielectric-dependent PBE0, 6 runs (98 atoms): 414 to 530 s each on 16 vCPUs (AMD EPYC).", "melt and quench of the insulator on the channel with PET-MAD, 10 runs (278 atoms): 1,299 to 1,849 s each on 16 vCPUs (AMD EPYC).", "r²SCAN relaxation of the stack in the DFT code, 10 runs (374 atoms): 225 to 592 s each on 16 vCPUs (AMD EPYC, Intel Xeon)."]}